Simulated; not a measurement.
{"formula": "Cd2Si2AsP3", "space_group": "C2", "property": "Seebeck coefficient against doping and temperature", "of": {"carriers": "electrons"}, "method": {"name": "Boltzmann equation at a constant relaxation time, on HSE06's bands with spin–orbit coupling, as our own script fitted them to its levels and r²SCAN's", "program": "The DFT code and BoltzTraP2 26.3.1"}, "notes": ["BoltzTraP2 interpolated the bands from 405 k-points that symmetry leaves distinct, and misses further points near the edges by about 1 meV.", "Each mass is that of one parabolic band with as many electrons and the same conductivity or Seebeck coefficient.", "The values without an axis are for grains of all orientations side by side. In so low a symmetry the axes are the conductivity's principal ones, which are found anew at each doping and temperature.", "While one sign of carrier conducts, the coefficient depends on how the relaxation time changes with energy, and not on its length. The second set of values has scattering in proportion to the density of states, which in doped crystals missed measurements by more, nearly always falling short, and sometimes had the wrong sign.", "Doping only moves the Fermi level in the static crystal's bands, which is crude at 10²¹ per cm³. Phonon drag and polarons are left out, and whether the crystal can be so doped or so heated isn't calculated.", "The remaining notes are on the crystal's structure and ground state.", "The gap in r²SCAN is typically 20 to 30% too narrow, by our tests."], "caution": "Some of these results are doubtful; see the notes after them.", "values": {"net_doping_per_cm3": [1e+18, 1e+19, 1e+20, 1e+21], "seebeck_coefficient_microvolt_per_K": {"300 K": [-361, -176, -71, null], "600 K": [-472, -281, -141, -64], "900 K": [-559, -365, -201, -95]}, "seebeck_coefficient_with_scattering_by_density_of_states_microvolt_per_K": {"300 K": [-309, -131, -11, null], "600 K": [-396, -204, -51, -14], "900 K": [-455, -260, -92, -19]}, "seebeck_coefficient_by_axis_microvolt_per_K": {"best conducting": {"300 K": [-360, -174, -67, null], "600 K": [-466, -275, -133, -67], "900 K": [-549, -355, -190, -97]}, "second": {"300 K": [-360, -174, -65, null], "600 K": [-465, -273, -130, -62], "900 K": [-547, -352, -189, -92]}, "third": {"300 K": [-366, -182, -88, null], "600 K": [-495, -305, -169, -63], "900 K": [-594, -400, -232, -95]}}, "conductivity_over_relaxation_time_1e18_per_ohm_m_s": {"300 K": [0.081, 0.79, 7.2, null], "600 K": [0.076, 0.75, 7.1, 59], "900 K": [0.072, 0.71, 6.8, 57]}, "conductivity_over_relaxation_time_by_axis_1e18_per_ohm_m_s": {"best conducting": {"300 K": [0.098, 0.95, 8.3, null], "600 K": [0.09, 0.89, 8.0, 65], "900 K": [0.082, 0.81, 7.5, 61]}, "second": {"300 K": [0.097, 0.95, 8.2, null], "600 K": [0.089, 0.88, 7.8, 57], "900 K": [0.08, 0.79, 7.3, 55]}, "third": {"300 K": [0.048, 0.48, 5.1, null], "600 K": [0.05, 0.5, 5.5, 55], "900 K": [0.054, 0.54, 5.8, 54]}}, "undoped_seebeck_coefficient_microvolt_per_K": {"900 K": -346}, "undoped_seebeck_coefficient_with_scattering_by_density_of_states_microvolt_per_K": {"900 K": -783}, "undoped_seebeck_coefficient_by_axis_microvolt_per_K": {"best conducting": {"900 K": -343}, "second": {"900 K": -434}, "third": {"900 K": -236}}, "undoped_conductivity_over_relaxation_time_1e18_per_ohm_m_s": {"900 K": 3.4e-05}, "undoped_conductivity_over_relaxation_time_by_axis_1e18_per_ohm_m_s": {"best conducting": {"900 K": 3.8e-05}, "second": {"900 K": 3.6e-05}, "third": {"900 K": 2.8e-05}}, "undoped_carriers_of_each_sign_per_cm3": {"900 K": 320000000000000.0}, "fermi_level_above_the_conduction_band_bottom_eV": {"300 K": [-0.04, 0.03, 0.19, null], "600 K": [-0.15, -0.02, 0.17, 0.49], "900 K": [-0.28, -0.09, 0.13, 0.47]}, "conductivity_mass_in_electron_masses": {"300 K": [0.35, 0.36, 0.39, null], "600 K": [0.37, 0.37, 0.4, 0.48], "900 K": [0.39, 0.39, 0.41, 0.5]}, "seebeck_mass_in_electron_masses": {"300 K": [0.36, 0.36, 0.53, null], "600 K": [0.42, 0.44, 0.6, 1.1], "900 K": [0.56, 0.57, 0.7, 1.1]}, "highest_power_factor_over_relaxation_time_1e10_W_per_m_K2_s": {"300 K": 6.6, "600 K": 24, "900 K": 51}, "doping_at_that_power_factor_per_cm3": {"300 K": 5e+20, "600 K": 1e+21, "900 K": 1e+21}, "seebeck_coefficient_at_that_power_factor_microvolt_per_K": {"300 K": -44, "600 K": -64, "900 K": -95}, "with_a_coefficient_of_at_least_100_microvolt_per_K": {"highest_power_factor_over_relaxation_time_1e10_W_per_m_K2_s": {"300 K": 2.6, "600 K": 21, "900 K": 50}, "doping_at_that_power_factor_per_cm3": {"300 K": 3e+19, "600 K": 3e+20, "900 K": 9e+20}, "seebeck_coefficient_at_that_power_factor_microvolt_per_K": {"300 K": -116, "600 K": -100, "900 K": -101}}, "gap_of_these_bands_eV": 1.9}, "structure": {"cell": {"a": 12.007, "b": 5.73, "c": 5.77, "beta": 118.15}, "sites": [["Cd", "4c", 0.1289, 0, 0.8713], ["Si", "4c", 0.1271, 0.4871, 0.3822], ["As", "2a", 0, 0.7016, 0], ["P", "2b", 0, 0.2861, 0.5], ["P", "4c", 0.2497, 0.2394, 0.2969]], "relaxed_in": "r²SCAN", "starting_structure": "a calculated one from the Open Quantum Materials Database"}, "ground_state": {"method": "r²SCAN", "program": "dft", "energy_above_hull_meV_per_atom": 3, "magnetic_order": "none"}, "notes_on_the_results": {"notes": ["The bands are r²SCAN's, corrected by a fit to HSE06's own levels at 55 k-points. Near the edges the fit misses a point that is left out of it by about 2 meV, on average.", "The bands have a gap of 1.90 eV, against a gap of 1.52 eV in r²SCAN with spin–orbit coupling.", "Within 0.3 eV of their bottom, the conduction bands have minima at Γ (one valley) and at a point near k = (1, 0.19, 0) (2 valleys, 0.19 eV higher). Here k is in the reciprocal axes of the conventional cell. Valleys with a barrier of under 15 meV between them count as one.", "The undoped values hang on the gap, and the coefficient above all on the assumption that electrons and holes have the same relaxation time. At 900 K they hold only for a perfect crystal, since a real one's defects can outnumber so few carriers. At 900 K the coefficient can be tens of μV/K off, since the sums count no state over 18 kT from the Fermi level. At 300 and 600 K the gap is too wide for the sums to give them.", "A null Seebeck coefficient at one doping is where the Fermi level would lie over 0.5 eV beyond the gap, which wasn't calculated.", "The highest power factor is sought among the dopings of 10¹⁷ to 10²¹ per cm³ that give the coefficient the carriers' own sign, and leave the Fermi level within 0.5 eV of the gap. At 600 and 900 K it is still rising at one of those limits. At 300, 600 and 900 K its coefficient is under 100 μV/K in size, so the carriers' own conduction of heat would leave a poor thermoelectric."], "on_the_method": {"known_error": "In our only tests with gaps over 1 eV in r²SCAN, on three oxides and TiCoSb, whose gaps reach 2.2 eV, it fell short of all 14 measured coefficients, typically by a third."}}, "run_times": {"this_property": ["r²SCAN+SOC single point with band energies, 7 runs (8 atoms, 60 k-points): from 9 s (bands at 10 k-points) to 27 s (bands at 87 k-points) on 16 vCPUs (AMD EPYC), summing to 2.3 min.", "Gaussian-process model of a hybrid's correction to the bands, 3 runs: 2 s each on 4 vCPUs (AMD EPYC), summing to 6 s.", "HSE06+SOC single point with band energies, 2 runs (8 atoms, 3×3×3 k-mesh, light settings): 2.5 min (bands at 25 k-points) and 2.5 min (bands at 20 k-points) on 16 vCPUs (AMD EPYC).", "BoltzTraP2, band interpolation and Boltzmann transport (8 atoms, 14 bands, 405 irreducible k-points): 26 s on 4 vCPUs (AMD EPYC).", "BoltzTraP2, band interpolation and search for valleys (8 atoms, 14 bands, 405 irreducible k-points): 23 s on 4 vCPUs (AMD EPYC).", "Together these used 2.0 vCPU-hours."]}}